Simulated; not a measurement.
{"formula": "Sc4ZrIn3", "space_group": "I4/mmm", "property": "relaxed structure and formation energy", "method": {"name": "r²SCAN", "program": "dft", "known_error": "On alloys and other crystals with few anions or none in our tests, it missed measured formation enthalpies by 0.05 eV per atom and volumes by 1.5% on average. Its competing phases and elements may have used any of our builds. Put on one zero, their energies agreed within 0.13 meV per atom in nine of ten, but about one magnetic run in fifty ended in another state."}, "notes": ["A learned potential took the relaxation's first steps, and DFT finished it. No distortion of lower symmetry was looked for, except any that an order of spins or orbitals brings, so the crystal may be unstable against one.", "The hull is built from a list of measured and predicted phases of these elements, in the same method. Most of those were relaxed by a learned potential and then loosely by DFT, which in a few left the potential's cell as it was.", "In our tests the cohesive energies of 22 transition metals missed by 0.4 eV per atom on average, and a compound carries its elements' errors in proportion.", "The states at the Fermi level are averaged over about 0.1 eV.", "A label such as In1 counts that element's sites, in the structure's order.", "The formation energy is relative to hcp Sc (ferromagnetic in r²SCAN, unlike the real metal; the moments lower that metal by about 40 meV per Sc atom), ω-Zr (lower in r²SCAN than its usual form) and tetragonal In.", "Our list of phases has no other structure of this formula, so none was compared."], "structure": {"cell": {"a": 4.572, "c": 17.235}, "sites": [["Sc", "8g", 0, 0.5, 0.1273], ["Zr", "2a", 0, 0, 0], ["In", "2b", 0, 0, 0.5], ["In", "4e", 0, 0, 0.2502]], "relaxed_in": "r²SCAN", "before_relaxation": {"source": "a calculated one from the Alexandria database", "space_group": "I4/mmm", "cell": {"a": 4.586, "c": 17.204}, "sites": [["Sc", "8g", 0, 0.5, 0.1271], ["Zr", "2a", 0, 0, 0], ["In", "2b", 0, 0, 0.5], ["In", "4e", 0, 0, 0.2499]]}}, "values": {"formation_energy_eV_per_atom": -0.415, "energy_above_hull_meV_per_atom": 62, "cohesive_energy_eV_per_atom": 4.04, "band_gap_eV": 0.0, "states_at_fermi_level_per_eV_per_atom": 0.84, "unenhanced_sommerfeld_coefficient_mJ_per_K2_per_mol_of_atoms": 1.98, "density_g_per_cm3": 5.67, "volume_Å3_per_atom": 22.51, "magnetic_order": "none", "dimensions_of_bonding": 3, "is_polar": false, "nearest_neighbours_Å": {"Sc–In": 3.11, "Sc–Zr": 3.17}, "neighbours": {"Sc": "6 In (2 at 3.11, 2 at 3.12 and 2 at 3.17 Å), 2 Zr at 3.17 Å and 4 Sc at 3.23 Å [cuboctahedron]", "Zr": "8 Sc at 3.17 Å and 4 In at 3.23 Å [cuboctahedron]", "In1": "8 Sc at 3.17 Å and 4 Zr at 3.23 Å [cuboctahedron]", "In2": "8 Sc (4 at 3.11 and 4 at 3.12 Å) and 4 In at 3.23 Å [cuboctahedron]"}, "lowest_mixture_of_other_formulas": [{"formula": "Sc5ZrIn3", "space_group": "P6_3/mcm", "share_of_atoms": 0.643, "formation_energy_eV_per_atom": -0.462, "structure_is_from": "Alexandria"}, {"formula": "ScIn", "space_group": "P4/mmm", "share_of_atoms": 0.286, "formation_energy_eV_per_atom": -0.556, "structure_is_from": "the Materials Project"}, {"formula": "Zr3In", "space_group": "Pm-3m", "share_of_atoms": 0.071, "formation_energy_eV_per_atom": -0.298, "structure_is_from": "the Materials Project"}], "energy_above_that_mixture_meV_per_atom": 62}, "notes_on_the_results": {"notes": ["No lower state came from starting with parallel or opposed spins. The first, coarse run had moments, which died in the relaxation."]}, "run_times": {"relaxation_and_ground_state": ["The learned potential PET-MAD, first guess at the structure, which DFT may not use (8 atoms): 14 s on 4 vCPUs (Intel Xeon).", "r²SCAN single point, 9 runs (8 atoms): from 7 s (243 k-points, light settings) to 16 s (243 k-points, spin-polarised, light settings) on 4 vCPUs (AMD EPYC), summing to 1.7 min.", "r²SCAN single point, 2 runs (16 atoms, 144 k-points, spin-polarised, light settings): 10 to 11 s each on 16 vCPUs (AMD EPYC).", "r²SCAN relaxation, 2 runs (8 atoms, 243 k-points, spin-polarised, 6 steps): 15 to 16 s each on 16 vCPUs (AMD EPYC).", "r²SCAN single point with band energies (8 atoms, 243 k-points, bands at 127 k-points): 13 s on 4 vCPUs (AMD EPYC).", "Together these used 22 vCPU-minutes."]}}